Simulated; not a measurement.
{"formula": "Cs2Cd3ScF12", "space_group": "R-3m", "property": "electric field gradients and quadrupole couplings", "method": {"name": "r²SCAN", "program": "dft", "known_error": "In our tests on 74 crystals, none a known magnet or with a U, 83 quadrupole couplings lay typically 10% from the measured ones, but small ones can be far off, and in four salts with nearly degenerate d orbitals Fe's Mössbauer splittings were mostly 1.6 to 3 times too large."}, "notes": ["The gradients are for atoms at rest. Vzz is the tensor's principal value of largest size. A coupling is the size of eQVzz/h, for the isotope's tabulated quadrupole moment Q (Stone, IAEA, INDC(NDS)-0833, 2021). A site's number counts its element's sites in the structure's order.", "The gradients are those of the magnetic state, whose order, uneven filling of the orbitals or slight distortion can give a site a gradient or an asymmetry that the structure's symmetry forbids. Where it makes a site's atoms differ, the largest is given. An NQR line leaves out the hyperfine field of that order, which would split it.", "The remaining notes are on the crystal's structure and ground state.", "r²SCAN can give a metal moments that are too large, or that the real one lacks, and can choose the wrong order."], "caution": "Some of these results are doubtful; see the notes after them.", "values": {"sites": {"Cs": {"Vzz_1e21_V_per_m2": -1.8, "asymmetry": 0.0, "isotope": "133Cs", "quadrupole_coupling_size_MHz": 0.15, "highest_NQR_line_MHz": 0.032}, "Cd": {"Vzz_1e21_V_per_m2": -3.43, "asymmetry": 0.41}, "Sc": {"Vzz_1e21_V_per_m2": 1.24, "asymmetry": 0.0, "Vzz_axis": "along c", "isotope": "45Sc", "quadrupole_coupling_size_MHz": 6.58, "highest_NQR_line_MHz": 1.41}, "F1": {"Vzz_1e21_V_per_m2": 4.65, "asymmetry": 0.45}, "F2": {"Vzz_1e21_V_per_m2": 12.5, "asymmetry": 0.36}}}, "structure": {"cell": {"a": 7.815, "c": 19.488}, "sites": [["Cs", "6c", 0, 0, 0.3557], ["Cd", "9d", 0.5, 0, 0.5], ["Sc", "3a", 0, 0, 0], ["F", "18h", 0.1238, 0.8762, 0.9431], ["F", "18h", 0.1306, 0.8694, 0.1997]], "relaxed_in": "r²SCAN", "starting_structure": "a calculated one from the Alexandria database"}, "ground_state": {"method": "r²SCAN", "program": "dft", "energy_above_hull_meV_per_atom": 41, "magnetic_order": "ferromagnetic", "kind_of_order_is_decided_in_this_method": false}, "notes_on_the_results": {"notes": ["At Cs, Cd, F1 and F2, a coarser mesh of k-points may change the gradient by up to a quarter, or by 0.04 × 10²¹ V/m² where it is small.", "The remaining notes are on the crystal's structure and ground state.", "The magnetic order is undecided, since a rougher run with opposed spins, which are slight within the atomic spheres, ended near or below parallel spins and wasn't followed up.", "The crystal's carriers and moments are those of holes in its anions' p bands. A functional without exact exchange spreads such holes too far, and so can a hybrid on the same symmetric structure. A real crystal would probably trap them, on single anions or in bonds between two, and not be a magnetic metal."]}, "run_times": {"this_property": ["r²SCAN single point with electric field gradients, 2 runs (18 atoms, spin-polarised): 42 s (320 k-points) and 56 s (8×8×8 k-mesh) on 16 vCPUs (Intel Xeon)."]}}